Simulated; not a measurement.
{"formula": "AgAlS2", "space_group": "P3m1", "property": "core-level shift in X-ray photoemission", "of": {"line": "Ag 3d", "reference": "silver, in space group 225"}, "method": {"name": "r²SCAN without spin–orbit coupling, with a core electron taken out of one atom in a supercell of 36 atoms, and the valence electrons relaxed (ΔSCF). Our own script subtracts the reference crystal's result", "program": "VASP 6.6.1, with our DFT code and pydefect 0.10.1 for a charged supercell's images", "known_error": "In our tests on 31 lines of mostly covalent crystals with a gap and no oxygen or halogen, it missed the measured shifts by 0.3 eV on average, usually too high, and by about 0.9 in diamond, AlN and ZnS, while in ionic oxides most shifts were about 1 eV too high."}, "notes": ["The hole leaves the supercell charged. The screening part includes a correction of +0.35 eV for its periodic images, with the electrons' permittivity of 6.5 to 7.5 that our DFT code gives in r²SCAN.", "Counted from the valence band's top, as the known error's measurements of such crystals are too, a shift tells as much of that top as of the atom's charge. Counted from the Fermi level, as most spectra are, the line would lie higher by up to that top's real distance from the conduction band. The top is r²SCAN's, whose error differs between kinds of state, so a small shift between two crystals with unlike tops may be the functional's.", "A positive shift is a higher binding energy than the reference's. The initial-state part is from the level's depth in the ground state, and the screening part is positive where the hole is screened less well than in the reference. Satellites, vibrations and surfaces are left out.", "The level's depth is from the crystal's own cell, and the screening part from two runs of the supercell with the same settings, with the hole and without. There the hole's atom is a species of its own, and the others may have softer PAW files.", "The reference was calculated at its measured structure.", "The remaining notes are on the crystal's structure and ground state.", "The measured crystal that matches it was made under high pressure, and may be only metastable at normal pressure.", "A real form can lie above another if it is made at high pressure or temperature. DFT can also misrank two forms, as r²SCAN puts rutile above anatase, and hcp Co above bcc.", "r²SCAN puts Cu's and Ag's filled d levels too high, so such a compound's gap is typically 0.6 to 1.1 eV too narrow, and can close."], "structure": {"cell": {"a": 3.517, "c": 6.852}, "sites": [["Ag", "1a", 0, 0, 0], ["Al", "1b", "1/3", "2/3", 0.4652], ["S", "1a", 0, 0, 0.6462], ["S", "1c", "2/3", "1/3", 0.2614]], "relaxed_in": "r²SCAN", "starting_structure": "a measured one from the Crystallography Open Database"}, "values": {"binding_energy_from_the_valence_band_top_eV": 367.37, "binding_energy_shift_eV": -0.93, "initial_state_part_eV": -1.87, "screening_part_eV": 0.94, "counted_from": "the valence band's top", "reference_counted_from": "the Fermi level"}, "ground_state": {"method": "r²SCAN", "program": "our DFT code", "energy_above_hull_meV_per_atom": 74, "magnetic_order": "none"}, "notes_on_the_results": {"notes": ["The remaining notes are on the crystal's structure and ground state.", "The crystal lies 74 meV per atom above another structure of this formula, a measured one (COD 1509153) in space group I-42d."]}, "run_times": {"this_property": ["Our DFT code, r²SCAN DFPT permittivity and Born charges with their ground state (4 atoms, 320 k-points, further k-points of its own for the field's response): 20 s on 4 vCPUs (AMD EPYC).", "pydefect, image-charge correction: 2 s on 4 vCPUs (Intel Xeon).", "Its runs, timed or not, include those on its reference."]}}